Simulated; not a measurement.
{"formula": "LaMoO4Br", "space_group": "Pc", "property": "electronic permittivity and Born charges", "method": {"name": "HSE06 perturbation theory, with the ions held, on the structure from r²SCAN", "program": "dft", "known_error": "In our tests of HSE06 on 19 crystals without moments, the electronic permittivity was typically 2% from the measured one, and at worst 35% too low."}, "notes": ["The indices and the reflectance, at normal incidence, hold well below the gap and above the vibrations, and the polarisability is by Clausius and Mossotti's relation. A single permittivity is a mean over directions, and the single index and the reflectance follow from the mean electronic permittivity. The principal indices are listed lowest first, and the birefringence is their spread.", "Tensors have x along a and y in the plane of a and b, and a Born tensor is that of the atom at its site's listed position, with a row for each direction of the field. An element's sites are numbered in the structure's order.", "The structure's stability wasn't tested in HSE06.", "The remaining notes are on the crystal's structure and ground state.", "The gap in r²SCAN is typically 20 to 30% too narrow, by our tests."], "values": {"electronic_permittivity": 4.17, "refractive_index": 2.04, "principal_refractive_indices": [2.023, 2.046, 2.054], "birefringence": 0.03, "reflectance_below_the_gap": 0.117, "electronic_polarisability_Å3_per_formula_unit": 14.4, "electronic_permittivity_tensor": [[4.19, 0, 0], [0, 4.22, 0], [0, 0, 4.09]], "born_charges_e": [{"site": "La1", "mean": 4.72, "tensor": [[4.94, 0.26, -0.02], [-0.07, 4.89, 0.2], [0, -0.35, 4.34]]}, {"site": "La2", "mean": 4.73, "tensor": [[4.96, 0.25, 0.01], [0.01, 4.91, -0.08], [0.01, 0.33, 4.34]]}, {"site": "Mo1", "mean": 5.26, "tensor": [[4.77, -0.17, -0.47], [0, 5.12, 0.27], [-0.37, 0.65, 5.88]]}, {"site": "Mo2", "mean": 5.26, "tensor": [[4.77, -0.05, 0.49], [-0.07, 5.11, -0.18], [0.39, -0.65, 5.89]]}, {"site": "O1", "mean": -2.38, "tensor": [[-1.56, 1.04, -0.1], [1.44, -3.57, 0.13], [-0.17, 0.18, -2.0]]}, {"site": "O2", "mean": -2.23, "tensor": [[-1.5, 0.98, -0.25], [1.23, -3.21, 0.63], [-0.3, 0.55, -1.98]]}, {"site": "O3", "mean": -2.1, "tensor": [[-0.98, 0.16, 0.37], [0.22, -1.25, -0.41], [0.35, -0.56, -4.08]]}, {"site": "O4", "mean": -1.92, "tensor": [[-4.05, 0.13, -0.45], [0.21, -0.73, 0.02], [-0.68, 0.11, -0.99]]}, {"site": "O5", "mean": -1.92, "tensor": [[-4.04, 0.03, 0.43], [-0.1, -0.73, 0.07], [0.66, 0.01, -0.98]]}, {"site": "O6", "mean": -2.09, "tensor": [[-0.97, 0.16, -0.35], [0.22, -1.22, 0.36], [-0.34, 0.54, -4.08]]}, {"site": "O7", "mean": -2.37, "tensor": [[-1.54, 1.02, 0.11], [1.39, -3.58, -0.1], [0.16, -0.17, -1.99]]}, {"site": "O8", "mean": -2.24, "tensor": [[-1.53, 1.0, 0.24], [1.28, -3.21, -0.66], [0.32, -0.55, -1.98]]}, {"site": "Br1", "mean": -1.36, "tensor": [[-1.64, -0.22, -0.04], [-0.2, -1.26, 0.07], [-0.09, 0.09, -1.18]]}, {"site": "Br2", "mean": -1.36, "tensor": [[-1.64, -0.22, 0.03], [-0.19, -1.26, 0.08], [0.08, 0.09, -1.18]]}]}, "structure": {"cell": {"a": 9.854, "b": 5.863, "c": 8.11, "beta": 90.06}, "sites": [["La", "2a", 0, 0.0457, 0], ["La", "2a", 0.4366, 0.4533, 0.2489], ["Mo", "2a", 0.5788, 0.0029, 0.0353], ["Mo", "2a", 0.8578, 0.4933, 0.7851], ["O", "2a", 0.4915, 0.2673, 0.52], ["O", "2a", 0.4952, 0.261, 0.9701], ["O", "2a", 0.5677, 0.0612, 0.2484], ["O", "2a", 0.6839, 0.491, 0.7425], ["O", "2a", 0.7527, 0.0147, 0.4951], ["O", "2a", 0.8683, 0.4372, 0.9985], ["O", "2a", 0.9411, 0.2327, 0.2703], ["O", "2a", 0.9456, 0.239, 0.7211], ["Br", "2a", 0.1903, 0.4985, 0.9974], ["Br", "2a", 0.2462, 0.0009, 0.2475]], "relaxed_in": "r²SCAN", "starting_structure": "a calculated one from the Materials Project"}, "ground_state": {"method": "r²SCAN", "program": "dft", "energy_above_hull_meV_per_atom": 0, "magnetic_order": "none"}, "run_times": {"this_property": ["HSE06 single point (28 atoms, 12 k-points): 48 s on 16 vCPUs (Intel Xeon).", "HSE06 DFPT permittivity and Born charges with their ground state (28 atoms, 12 k-points, further k-points of its own for the field's response): 6.9 min on 32 vCPUs (Intel Xeon).", "Together these used 3.9 vCPU-hours."]}}